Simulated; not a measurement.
{"formula": "Sc12Ni6Te", "space_group": "Im-3", "property": "Bader charges", "method": {"name": "r²SCAN, with Bader's analysis of the density", "program": "our DFT code", "known_error": "In our tests on over 100 crystals, our DFT code's and VASP's mean charges of an element differed by 0.01 e in the median, and by about 0.3 e at most, in perchlorates, where our DFT code's match a calculation with all the electrons."}, "notes": ["A Bader charge is not an oxidation state: in a salt it's usually smaller, and in an alloy it also counts how the atoms share the space.", "Our own script averages the atoms' charges, and gives any maximum of the density on a bond between two like atoms of a non-metal or metalloid to those atoms.", "Electrons between the atoms, as in an electride, count as an atom's unless the density has a maximum there.", "The values leave out spin–orbit coupling."], "values": {"mean_charges_e": {"Sc": 1.23, "Ni": -2.02, "Te": -1.81}, "mean_basin_volumes_Å3": {"Sc": 14.4, "Ni": 24.8, "Te": 39.6}, "electrons_outside_the_atoms_per_formula_unit": 0.81}, "structure": {"cell": {"a": 9.037}, "sites": [["Sc", "24g", 0, 0.1899, 0.3035], ["Ni", "12e", 0.1318, 0, 0.5], ["Te", "2a", 0, 0, 0]], "relaxed_in": "r²SCAN", "starting_structure": "a calculated one from the Alexandria database"}, "ground_state": {"method": "r²SCAN", "program": "our DFT code", "energy_above_hull_meV_per_atom": 25, "magnetic_order": "none"}, "notes_on_the_results": {"notes": ["The density has maxima away from the nuclei, whose 0.81 electrons per formula unit belong to no atom.", "The basins leave out 2% of the cell, where the density is under 0.001 electrons per bohr³ or belongs to no atom."]}, "run_times": {"this_property": ["Our DFT code, r²SCAN single point with Bader charges (19 atoms, 256 k-points): 49 s on 4 vCPUs (AMD EPYC)."]}}